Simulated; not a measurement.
{"conductor": "Cu (fcc)", "boundary": "Σ13 (510)[001] symmetric tilt boundary", "disorientation_deg": 22.6, "series": ["The resistance of grain boundaries in Cu (fcc): symmetric tilt about [001]", "The resistance of the Σ13 (510)[001] symmetric tilt boundary in cubic conductors"], "method": "Landauer transmission at zero bias between two semi-infinite perfect crystals, from plane-wave PAW DFT in our DFT code, in r²SCAN, PBEsol and LAK (the meta-GGA of Lebeda, Aschebrock and Kümmel), all on one structure. The junction's potential comes from a slab of 138 atoms, with about 15 Å or more of each crystal, k-points that span 38 Å or more, a Gaussian smearing of 0.1 eV and no search for lower electronic states. The program then solved that slab again with Fermi–Dirac occupations at 300 K, on k-points that it chose for an error of 1% in the resistance (120 inequivalent ones in r²SCAN, where the table of runs counts the first run's). Each crystal's potential comes from a bulk run of its own. The plane waves fade out smoothly around 450 eV in r²SCAN, 360 eV in PBEsol and 570 eV in LAK. The conductance per area, G, is averaged over the electrons' energies at 300 K, with the atoms at rest, and is summed over 1,097 inequivalent k-points in r²SCAN, which the program refined. With G₁ and G₂ the perfect crystals' ballistic conductances, the specific resistance is 1/G − (1/G₁ + 1/G₂)/2, a formula that takes the arriving electrons' directions to be randomised. 1 fΩ m² is 10⁻¹⁵ Ω m².", "structure_found_by": "The clean boundary is flat, ordered and at 0 K. 1,031 trials on interatomic potentials, ranked by the learned potential PET-MAD, proposed its forms. r²SCAN relaxed the best in a periodic bicrystal, whose boundaries are about 12 Å apart, and this is the lowest that ended soundly, or the simplest that ties with it. It was then set between two perfect crystals at r²SCAN's lattice, which were held at the offset of that bicrystal's grains, and r²SCAN relaxed the 18 Å between them again, in a slab with about 7 Å or more of each.", "tests": "On 15 ordered grain boundaries in 11 conductors, 25 Å of each crystal in the slab changed the resistance by at most 0.5%. Relaxing a region about 10 Å thicker around each of those boundaries changed its resistance by at most 2%. As a second code, SIESTA with TBtrans repeated 200 of our smaller ordered boundaries in PBEsol, on the same structures and by the same formula. Of those, 95 had a guest, and 183 were drawn at random. It gave no result on 2 more. Our DFT code's whole resistance differed from SIESTA's by a median 1.3%, and by at most 20%.", "lab_check": "This method missed its lab check. As a share of what measured polycrystals show for each boundary crossed, which is itself uncertain by up to twofold, the median resistance of clean coincidence boundaries was about 90% in Al, 20% in Cu and 20% in Ni. Against less certain measurements it was about 50% in Au and 80% in Mo. Aluminium's coherent twin resisted 9 times as much as in its one measurement, in each of two programs. Earlier studies by this method missed too, as real boundaries in bulk metals resisted more than the calculated ones.", "results": {"r²SCAN": {"specific_resistance_fOhm_m2": 0.111, "conductance_per_fOhm_m2": 1.003, "perfect_crystal's_ballistic_conductance_per_fOhm_m2": 1.13, "percent_of_channels_reflected": 11.2, "program's_estimate_of_the_k_sum's_error_in_the_conductance_percent": 0.4}, "PBEsol": {"specific_resistance_fOhm_m2": 0.111, "conductance_per_fOhm_m2": 1.006, "perfect_crystal's_ballistic_conductance_per_fOhm_m2": 1.13, "percent_of_channels_reflected": 11.2, "program's_estimate_of_the_k_sum's_error_in_the_conductance_percent": 0.3}, "LAK": {"specific_resistance_fOhm_m2": 0.115, "conductance_per_fOhm_m2": 0.997, "perfect_crystal's_ballistic_conductance_per_fOhm_m2": 1.13, "percent_of_channels_reflected": 11.5, "program's_estimate_of_the_k_sum's_error_in_the_conductance_percent": 0.3}}, "range_across_methods_as_percent_of_their_mean": 3.6, "resistivity_that_one_such_boundary_across_a_line_every_10_nm_would_add_uOhm_cm": {"r²SCAN": 1.11, "PBEsol": 1.11, "LAK": 1.15}, "the_boundary": {"about": "In r²SCAN, for the clean boundary in the periodic bicrystal. A bond joins atoms within 3.05 Å. An atom is disturbed if its neighbours lie, as a root mean square, over a tenth of the shortest bond from their places in either grain.", "lattice_constants_A": [3.576, 3.576, 3.576], "energy_J_m2": 0.942, "excess_volume_A3_per_A2": 0.22, "repeat's_area_A2": 32.6, "the_boundary's_plane_is": "a mirror", "disturbed_atoms_per_nm2": 30.7, "net_bonds_missing_per_nm2": 6.1, "shortest_distances_A": {"bicrystal": {"Cu–Cu": 2.31}, "bulk": {"Cu–Cu": 2.53}}}, "its_electrons": {"method": "r²SCAN", "percent_reflected_at_0.15_eV_below_the_Fermi_level_at_it_and_0.15_eV_above": [11, 11, 12], "least_and_most_Bader_charge_e": {"between_the_crystals": {"Cu": [-0.08, 0.12]}, "in_the_lower_crystal": {"Cu": 0.0}}}, "structure": {"repeat_in_the_plane_A": [[3.5757, 0.0, 0.0], [0.0, 9.1162, 0.0]], "lower_crystal": {"fills_the_heights_below_A": 2.916, "vectors_A": [[-3.5757, 0.0, 0.0], [0.0, -9.1162, 0.0], [1.7878, -1.7531, 0.3506]], "atoms_A": [["Cu", 2.682, 5.435, 5.897]]}, "atoms_between_A": [["Cu", 2.682, 1.227, 3.091], ["Cu", 0.894, 8.587, 3.446], ["Cu", 2.682, 6.834, 3.802], ["Cu", 0.894, 5.09, 4.143], ["Cu", 2.682, 3.339, 4.485], ["Cu", 0.894, 1.581, 4.835], ["Cu", 2.682, 8.937, 5.196], ["Cu", 0.894, 7.181, 5.564], ["Cu", 2.682, 5.428, 5.917], ["Cu", 0.894, 3.688, 6.24], ["Cu", 2.682, 1.947, 6.576], ["Cu", 0.894, 0.198, 6.935], ["Cu", 2.682, 7.536, 7.305], ["Cu", 0.894, 5.747, 7.679], ["Cu", 2.682, 4.003, 8.035], ["Cu", 0.894, 2.326, 8.348], ["Cu", 2.682, 0.597, 8.669], ["Cu", 0.894, 7.903, 8.991], ["Cu", 2.682, 6.044, 9.388], ["Cu", 0.894, 4.312, 9.892], ["Cu", 2.682, 2.724, 10.247], ["Cu", 0.894, 0.995, 10.382], ["Cu", 2.682, 8.197, 10.63], ["Cu", 0.894, 6.397, 10.987], ["Cu", 0.894, 8.508, 12.144], ["Cu", 2.682, 1.153, 12.144], ["Cu", 0.894, 2.993, 12.144], ["Cu", 2.682, 4.83, 12.144], ["Cu", 0.894, 6.397, 13.301], ["Cu", 2.682, 8.197, 13.658], ["Cu", 0.894, 0.995, 13.906], ["Cu", 2.682, 2.724, 14.041], ["Cu", 0.894, 4.312, 14.396], ["Cu", 2.682, 6.044, 14.9], ["Cu", 0.894, 7.903, 15.297], ["Cu", 2.682, 0.597, 15.619], ["Cu", 0.894, 2.326, 15.94], ["Cu", 2.682, 4.003, 16.253], ["Cu", 0.894, 5.747, 16.609], ["Cu", 2.682, 7.536, 16.983], ["Cu", 0.894, 0.198, 17.353], ["Cu", 2.682, 1.947, 17.712], ["Cu", 0.894, 3.688, 18.048], ["Cu", 2.682, 5.428, 18.371], ["Cu", 0.894, 7.181, 18.724], ["Cu", 2.682, 8.937, 19.092], ["Cu", 0.894, 1.581, 19.453], ["Cu", 2.682, 3.339, 19.803], ["Cu", 0.894, 5.09, 20.145], ["Cu", 2.682, 6.834, 20.486], ["Cu", 0.894, 8.587, 20.842], ["Cu", 2.682, 1.227, 21.197]], "upper_crystal": {"fills_the_heights_above_A": 21.372, "vectors_A": [[3.5757, 0.0, 0.0], [0.0, 9.1162, 0.0], [-1.7878, 1.7531, 0.3506]], "atoms_A": [["Cu", 0.894, 3.682, 18.041]]}}, "run_times": ["r²SCAN relaxation between two leads, in our DFT code (92 atoms): 11 s on one H200.", "r²SCAN transmission in our DFT code (138 atoms): 222 s on one H200.", "PBEsol transmission in our DFT code (138 atoms): 171 s on one H200.", "LAK transmission in our DFT code (138 atoms): 263 s on one H200."]}